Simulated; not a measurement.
{"formula": "LaCoIrO6", "space_group": "P312", "property": "effective masses", "method": {"name": "r²SCAN+U without spin–orbit coupling or phonons, as the bare bands' conductivity masses, averaged over each edge's carriers at 300 K", "program": "The DFT code and BoltzTraP2 26.3.1"}, "notes": ["A carrier's mass is the harmonic mean over directions.", "The distance to the next band is the least at one k-point, among the states within 0.1 eV of the edge.", "The masses are averaged over magnetic domains.", "Spin–orbit coupling on its heavy atoms can change the masses markedly.", "The moments are held in their order, which a real crystal may have lost at 300 K. Another order, even of nearly the same energy, can halve or double a heavy mass.", "The magnetic cell is 4 times as large as the crystal's primitive cell. That folds the bands, so the next band can be the same one, brought from another wavevector.", "These masses can depend strongly on the U, and with the same U two codes differed by a quarter in one of our tests. Real carriers in such a crystal may hop as small polarons, which are left out.", "The remaining notes are on the crystal's structure and ground state.", "The magnetic orders were compared without spin–orbit coupling, which is strong on Ir, and can change which is lowest.", "r²SCAN+U can choose the wrong magnetic order, or give one to a crystal that really has none."], "caution": "Some of these results are doubtful; see the notes after them.", "values": {"electron_mass_mₑ": 8.0, "electron_masses_by_direction_mₑ": {"in the ab plane": 9.3, "along c": 6.3}, "electron_density_of_states_mass_mₑ": 6.7, "effective_density_of_conduction_states_at_300_K_per_cm3": 4.4e+20, "distance_to_the_next_conduction_band_of_its_spin_eV": 0.15, "hole_mass_mₑ": 11, "hole_masses_by_direction_mₑ": {"in the ab plane": 14, "along c": 7.7}, "hole_density_of_states_mass_mₑ": 14, "effective_density_of_valence_states_at_300_K_per_cm3": 1.3e+21, "distance_to_the_next_valence_band_of_its_spin_eV": 0.0}, "structure": {"cell": {"a": 5.053, "c": 5.208}, "sites": [["La", "1a", 0, 0, 0], ["Co", "1d", "1/3", "2/3", 0.5], ["Ir", "1f", "2/3", "1/3", 0.5], ["O", "6l", 0.0035, 0.3724, 0.7028]], "relaxed_in": "r²SCAN+U (U = 2.3 eV on Co)", "starting_structure": "a calculated one from the Alexandria database"}, "ground_state": {"method": "r²SCAN+U", "program": "dft", "energy_above_hull_meV_per_atom": 8, "magnetic_order": "antiferromagnetic", "kind_of_order_is_decided_in_this_method": false}, "notes_on_the_results": {"notes": ["HSE06 puts a band edge in another valley, so the masses may differ from these.", "The gap of these bands, 0.62 eV, is well under HSE06's, 1.69, but HSE06 can overstate the gaps of such compounds, so either may be the nearer.", "The remaining notes are on the crystal's structure and ground state.", "The magnetic order is undecided, since the states that were compared may fill their orbitals differently.", "In its magnetic order, a distortion shifts atoms by up to 0.01 Å, which is averaged out in the structure that is given.", "The crystal has moments on Ir, which has no U, and in our tests on such compounds the gap in r²SCAN+U was typically a third of HSE06's."], "on_the_method": {"known_error": "We have no test on magnets or on bands as narrow as its electrons' and holes', whose masses depend strongly on the functional and the U, and whose real carriers often hop as small polarons."}}, "run_times": {"this_property": ["r²SCAN+U single point with band energies, 8 runs (36 atoms, 128 k-points, spin-polarised): from 82 s (bands at 1 k-point) to 6.8 min (bands at 208 k-points) on 16 vCPUs (AMD EPYC), summing to 28 min.", "BoltzTraP2, band interpolation and Boltzmann transport (36 atoms, 24 bands, 256 irreducible k-points): 11 s on 4 vCPUs (AMD EPYC).", "Together these used 7.4 vCPU-hours."]}}